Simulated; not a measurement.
{"formula": "Zr2GeSi", "space_group": "P2_1/m", "property": "electric field gradients and quadrupole couplings", "method": {"name": "r²SCAN", "program": "dft", "known_error": "In our tests on 74 crystals, 83 quadrupole couplings of various elements lay typically 10% from the measured ones, and within 25% four times in five, though small ones can be far off."}, "notes": ["The gradients are for atoms at rest. Vzz is the tensor's principal value of largest size. A coupling is the size of eQVzz/h, for the isotope's tabulated quadrupole moment Q (Stone, IAEA, INDC(NDS)-0833, 2021). A site's number counts its element's sites in the structure's order."], "caution": "Some of these results are doubtful; see the notes after them.", "structure": {"cell": {"a": 5.372, "b": 3.803, "c": 7.596, "beta": 110.54}, "sites": [["Zr", "2e", 0.2102, 0.25, 0.4246], ["Zr", "2e", 0.7228, 0.25, 0.9309], ["Ge", "2e", 0.6256, 0.25, 0.2911], ["Si", "2e", 0.1264, 0.25, 0.7912]], "relaxed_in": "r²SCAN", "starting_structure": "a calculated one from the Alexandria database"}, "values": {"sites": {"Zr1": {"Vzz_1e21_V_per_m2": -1.39, "asymmetry": 0.56, "isotope": "91Zr", "quadrupole_coupling_size_MHz": 5.92, "highest_NQR_line_MHz": 1.68}, "Zr2": {"Vzz_1e21_V_per_m2": -1.71, "asymmetry": 0.26, "isotope": "91Zr", "quadrupole_coupling_size_MHz": 7.27, "highest_NQR_line_MHz": 2.15}, "Ge": {"Vzz_1e21_V_per_m2": -5.27, "asymmetry": 0.12, "Vzz_axis": "at 89° to its shortest bond (to Si)", "isotope": "73Ge", "quadrupole_coupling_size_MHz": 25.0, "highest_NQR_line_MHz": 4.16}, "Si": {"Vzz_1e21_V_per_m2": -2.45, "asymmetry": 0.1}}}, "ground_state": {"method": "r²SCAN", "program": "dft", "energy_above_hull_meV_per_atom": 16, "magnetic_order": "none"}, "notes_on_the_results": {"notes": ["By Löwdin's projections, Ge's p orbital along the axis of Vzz holds 1.10 electrons, and the two across it 0.97 each on average. These counts move charge from anions to cations, so they compare only between sites with like neighbours, and to about 0.03 electron. In our tests an imbalance of under 0.2 electron followed the gradient poorly.", "At Zr1, Zr2 and Si, a coarser mesh of k-points may change the gradient by up to a quarter, or by 0.04 × 10²¹ V/m² where it is small.", "The remaining notes are on the crystal's structure and ground state.", "The crystal lies 16 meV per atom above another structure of this formula, one from OQMD in space group P2_1/m too but with its atoms arranged differently."]}, "run_times": {"this_property": ["r²SCAN single point with electric field gradients, 2 runs (8 atoms): 15 s (1,296 k-points) and 27 s (2,688 k-points) on 16 vCPUs (AMD EPYC).", "r²SCAN single point (8 atoms, 630 k-points): 12 s on 16 vCPUs (AMD EPYC).", "Together these used 14 vCPU-minutes."]}}